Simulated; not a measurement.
{"title": "On InF₃(01-12), SOCl₂ hands one Cl to one In atom, and leaves with one of the surface's halogen atoms", "sort": "barrier of a ligand exchange", "process": "A model of a step in thermal atomic layer etching. Materials and reagents are varied systematically, so this pair needn't be a known or workable etch.", "equation": "F* + SOCl₂ → Cl* + SOFCl", "notation": "A star marks what is bound to the surface. Each gas is the one written molecule, though some would condense or form dimers, as those of Al and Ga do strongly.", "surface": "InF₃(01-12). The reacting atom is one of the top In atoms, chosen for its low coordination. It starts with 6 F as neighbours, of which no F is terminal. Only paths that hand the ligand to that atom were searched.", "series": [{"series": "On fluorides and fluorinated surfaces, SOCl₂ hands one Cl to a metal atom, and leaves with one of the surface's halogen atoms", "what_changes": "the surface", "here": "InF₃(01-12)"}, {"series": "On InF₃(01-12), a reagent hands one Cl to one In atom, and leaves with one of the surface's halogen atoms", "what_changes": "the reagent", "here": "SOCl₂"}], "method": {"slab": "The slab was cut from the crystal, at r²SCAN+rVV10's lattice, as a stoichiometric and nonpolar one whose ending the learned potential PET-MAD chose. Both its sides were relaxed in r²SCAN+rVV10 before its lowest atoms were held. As it relaxed, the face rebuilt itself, so that its top octahedra share edges in pairs, and none has a terminal F. For this record DFT relaxed all but the 24 held atoms of the slab's 96 (In₂₄F₇₂), in a periodic cell of 11.46 by 11.74 Å at 61° (1.17 nm²) that is 27.5 Å high.", "dft": "Plane-wave PAW DFT, with a cutoff of 570 eV (around which the plane waves fade out), the Γ point alone, Gaussian smearing of 0.02 eV and a dipole correction. Each gas is one molecule in a box, at the same cutoff. Structures were converged on r²SCAN+rVV10's own forces, to 0.03 eV/Å unless a doubt says otherwise, by our optimiser, in which a learned potential only chooses the next point. Each energy is then a single point with a search for lower electronic states, magnetic ones included. The values in HSE06-D3(BJ), rev-vdW-DF2, RPBE and ωB97M-V are such single points on r²SCAN+rVV10's structures, and not those methods' own minima or saddles. RPBE has no dispersion term, so can put a state that dispersion binds, as it does a large adsorbed molecule, far too high.", "search": "Paths were searched with the potential PET-MAD (PET-MAD-S 1.6, learned from r²SCAN without spin), with D3(BJ) added. From 32 choices of reacting atoms it relaxed 210 poses with the bonds half made, tried to climb from 35 of them to saddles, and drove the bonds from 20 other starts, and found 43 paths, repeats included. The choices were of these sorts: S goes to a bridging F of the same In atom; S goes to a bridging F that isn't bonded to that In atom. 6 of the lowest paths were then tried in DFT. The record gives one that runs downhill from the gas if there is one, and otherwise the lowest, preferring those without side reactions. Each saddle has a negative curvature in DFT, and was followed down on both sides. A lower path, or another reaction altogether, may exist. Any barrier between the gas and the path's start wasn't searched for in DFT. Where a path's products lie above its saddle, it was ranked mostly by their energy in the potential. The potential also searched for deeper bound states, from about 30 starts in which the ligand had already passed. In r²SCAN+rVV10, none had a rise to the products over 0.1 eV above the path's largest.", "zero_point_terms": "They are harmonic, from the vibrations of 12 atoms at and around the reacting bonds, with all the others held.", "warnings": "The optimiser's points go through the program's interface for dynamics, which can warn of a trajectory's energy whenever the search jumps to an unrelated structure. A real change of electronic state at a given structure shows against its single point, and is then listed as a doubt."}, "known_errors": ["This sort missed our check against the temperatures at which chlorosilanes begin to exchange Cl for F on fluoride powders, which tests only an order. Over 14 cases, the path's highest point over the free reagent in r²SCAN+rVV10 put 16 of 22 like pairs (73%) in the measured order, where the mark was 75% and chance gives 50%. No other reagent or sort of surface was tested. Si(CH₃)₄, which doesn't react, lay above SiCl₄ on 5 of the 5 fluorides that have both values, where the mark was 5 of 6. No single step's measured barrier was found.", "A search with twice the effort and another seed led DFT to a highest saddle or a product over 0.1 eV lower in 8 of 28 repeated cases (by up to 1.19 eV), and to another sort of outcome in 3. On bare oxides alone, it found a lower one in 4 of 7. A finer k-mesh changed 14 cases' energies by 0.003 eV on average (0.4% of their mean size), and by at most 0.01.", "Molecules and crystals passed our check of the changes between like cases, against measured or tabulated enthalpies, which include the vibrations that these energies lack. r²SCAN+rVV10's mean errors, with their shares of the enthalpies' mean size, were 0.17 eV (5%) for 19 sublimations of halides, 0.10 eV (9%) for 13 gaseous dimers and adducts, 0.31 eV (33%) for 9 gas reactions that each exchange two to four F for Cl (half of it from InF₃ alone) and 0.33 eV (35%) for 4 reactions that form gaseous acetylacetonates. In the first two groups its values mostly lie above the enthalpies. On r²SCAN+rVV10's structures the four shares were 4, 8, 50 and 52% in HSE06-D3(BJ); 11, 10, 39 and 46% in rev-vdW-DF2; 43, 42, 41 and 53% in RPBE; 4, 5, 35 and 24% in ωB97M-V.", "Energies are electronic ones, extrapolated to no smearing, with no zero-point, thermal or entropy terms and no spin–orbit coupling. They hold for this slab and coverage, and the slab's size wasn't varied for this case."], "doubts": ["Some of these results are doubtful; see the notes after them."], "reacting_bonds": {"site_and_mechanism": "S goes to a bridging F of the same In atom", "bonds_to_form": ["Cl99–In22", "S97–F91"], "bonds_to_break": ["S97–Cl99"], "bonds_free_to_break_or_stay": ["F91–In22"]}, "outcome": "Two saddles were found on the path.", "values": [{"quantity": "barrier", "definition": "The energy of saddle 2 less that of the adsorbed complex. It's the path's largest rise from a minimum to a later saddle. The path itself starts 0.17 eV above the latter, and no barrier between those two was calculated.", "eV": {"HSE06-D3(BJ)": 0.67, "rev-vdW-DF2": 0.37, "RPBE": 0.4, "ωB97M-V": 0.74}, "zero_point_term_to_add_eV": {"r²SCAN+rVV10": -0.03}}, {"quantity": "saddle's energy from the gas", "definition": "The energy of saddle 2 less that of the reactants apart. It's negative where the saddle lies below the gas's level.", "eV": {"r²SCAN+rVV10": -0.11, "HSE06-D3(BJ)": 0.07, "rev-vdW-DF2": -0.12, "RPBE": 0.64, "ωB97M-V": 0.09}, "agreement": "The slab's 4 methods with dispersion disagree on the sign, and span 0.21 eV, or 191% of r²SCAN+rVV10's value. RPBE, without dispersion, has the opposite sign to r²SCAN+rVV10.", "zero_point_term_to_add_eV": {"r²SCAN+rVV10": 0.0}}, {"quantity": "reverse barrier", "definition": "The energy of saddle 2 less that of the path's end. It's the largest such rise on the way back from the path's end.", "eV": {"HSE06-D3(BJ)": 0.63, "rev-vdW-DF2": 0.36, "RPBE": 0.34, "ωB97M-V": 0.75}, "zero_point_term_to_add_eV": {"r²SCAN+rVV10": -0.02}}, {"quantity": "largest rise", "definition": "Each method's own largest rise from one state to a later one, between the reactants and the products, among the states that it calculated. In r²SCAN+rVV10 it's from the adsorbed complex to saddle 2.", "eV": {"HSE06-D3(BJ)": 0.67, "rev-vdW-DF2": 0.37, "RPBE": 0.64, "ωB97M-V": 0.74}, "zero_point_term_to_add_eV": {"r²SCAN+rVV10": -0.03}}, {"quantity": "adsorption energy", "definition": "The energy of the adsorbed complex less that of the reactants apart. It's negative where the gas binds, before it reacts. Only places near the reacting sites were searched.", "eV": {"r²SCAN+rVV10": -0.63, "HSE06-D3(BJ)": -0.6, "rev-vdW-DF2": -0.49, "RPBE": 0.24, "ωB97M-V": -0.65}, "agreement": "The slab's 4 methods with dispersion agree on the sign, and span 0.16 eV, or 25% of r²SCAN+rVV10's value. RPBE, without dispersion, has the opposite sign to r²SCAN+rVV10.", "zero_point_term_to_add_eV": {"r²SCAN+rVV10": 0.03}}, {"quantity": "reaction energy", "definition": "The energy of the products apart less that of the reactants apart. It's negative where the step releases energy. The surface after was relaxed from this path's end, and may not be in its lowest form.", "eV": {"r²SCAN+rVV10": -0.37, "HSE06-D3(BJ)": -0.46, "rev-vdW-DF2": -0.33, "RPBE": -0.2, "ωB97M-V": -0.49}, "agreement": "The slab's 4 methods with dispersion agree on the sign, and span 0.16 eV, or 43% of r²SCAN+rVV10's value. RPBE, without dispersion, has the same sign as r²SCAN+rVV10.", "zero_point_term_to_add_eV": {"r²SCAN+rVV10": 0.01}}, {"quantity": "reaction energy before anything leaves", "definition": "The energy of the path's end less that of the reactants apart.", "eV": {"r²SCAN+rVV10": -0.63, "HSE06-D3(BJ)": -0.56, "rev-vdW-DF2": -0.48, "RPBE": 0.3, "ωB97M-V": -0.66}, "agreement": "The slab's 4 methods with dispersion agree on the sign, and span 0.18 eV, or 29% of r²SCAN+rVV10's value. RPBE, without dispersion, has the opposite sign to r²SCAN+rVV10.", "zero_point_term_to_add_eV": {"r²SCAN+rVV10": 0.02}}, {"quantity": "desorption energy of what leaves", "definition": "The energy of the products apart less that of the path's end. It includes the surface's relaxation afterwards, and no barrier to it was searched for.", "eV": {"r²SCAN+rVV10": 0.26, "HSE06-D3(BJ)": 0.1, "rev-vdW-DF2": 0.15, "RPBE": -0.5, "ωB97M-V": 0.17}, "agreement": "The slab's 4 methods with dispersion agree on the sign, and span 0.16 eV, or 62% of r²SCAN+rVV10's value. RPBE, without dispersion, has the opposite sign to r²SCAN+rVV10.", "zero_point_term_to_add_eV": {"r²SCAN+rVV10": -0.01}}], "rate_constants": {"about": "log₁₀ of rates in s⁻¹ over one saddle at one site, by harmonic transition-state theory. Each takes its method's energies, and r²SCAN+rVV10's quantum vibrations of the atoms that the zero-point terms cover, with those under 50 cm⁻¹ raised to that. The spread is that of the methods with dispersion. It isn't the whole error, since tunnelling, other paths, anharmonic motion and the other atoms' entropy are left out. None is given where a barrier is too low for the theory, or from a molecule that the method binds by under 3kT. They haven't been checked against measurements, and aren't rates of growth or etching.", "tables": [{"of": "From the gas over saddle 2. It's for a free site and an ideal gas at 1 Torr, and holds while adsorbed molecules mostly desorb again. None is given where they would mostly fill the site.", "rates": [{"celsius": 150, "log10_per_second": {"r²SCAN+rVV10": 1.6, "HSE06-D3(BJ)": -0.5, "rev-vdW-DF2": 1.8, "RPBE": -7.3, "ωB97M-V": -0.8}, "spread_in_decades": 2.6}, {"celsius": 250, "log10_per_second": {"r²SCAN+rVV10": 1.5, "HSE06-D3(BJ)": -0.2, "rev-vdW-DF2": 1.7, "RPBE": -5.7, "ωB97M-V": -0.4}, "spread_in_decades": 2.1}, {"celsius": 350, "log10_per_second": {"r²SCAN+rVV10": 1.5, "HSE06-D3(BJ)": 0.1, "rev-vdW-DF2": 1.7, "RPBE": -4.5, "ωB97M-V": -0.1}, "spread_in_decades": 1.8}]}, {"of": "From the adsorbed complex over saddle 2. The molecule can desorb instead, so this doesn't rank gases by how readily they react.", "rates": [{"celsius": 150, "log10_per_second": {"r²SCAN+rVV10": 7.2, "HSE06-D3(BJ)": 5.5, "rev-vdW-DF2": 9.1, "RPBE": null, "ωB97M-V": 4.6}, "spread_in_decades": 4.5}, {"celsius": 250, "log10_per_second": {"r²SCAN+rVV10": 8.4, "HSE06-D3(BJ)": 7.0, "rev-vdW-DF2": 9.9, "RPBE": null, "ωB97M-V": 6.3}, "spread_in_decades": 3.6}, {"celsius": 350, "log10_per_second": {"r²SCAN+rVV10": 9.2, "HSE06-D3(BJ)": 8.0, "rev-vdW-DF2": 10.5, "RPBE": null, "ωB97M-V": 7.4}, "spread_in_decades": 3.1}]}, {"of": "Backwards from the path's end over saddle 2. The molecule can desorb instead, so this doesn't rank gases by how readily they react.", "rates": [{"celsius": 150, "log10_per_second": {"r²SCAN+rVV10": 6.5, "HSE06-D3(BJ)": null, "rev-vdW-DF2": 8.5, "RPBE": null, "ωB97M-V": 3.7}}, {"celsius": 250, "log10_per_second": {"r²SCAN+rVV10": 7.7, "HSE06-D3(BJ)": null, "rev-vdW-DF2": null, "RPBE": null, "ωB97M-V": 5.4}}, {"celsius": 350, "log10_per_second": {"r²SCAN+rVV10": 8.5, "HSE06-D3(BJ)": null, "rev-vdW-DF2": null, "RPBE": null, "ωB97M-V": null}}]}]}, "states": {"about": "All of these are r²SCAN+rVV10's, unless a key names another method. An atom's number is its place in the cell, and a bonded neighbour is any atom within about 1.3 times the sum of the covalent radii, which at a saddle can be a mere contact. Energies count from the surface before the step, with any arriving gas far away. An imaginary wavenumber is from DFT's curvature along a direction that the optimiser's model gave, so its size is a lower limit. Stiff vibrations are the harmonic ones above 1300 cm⁻¹, of the atoms around the reacting bonds alone. A slab's gap and edges are those of the whole thin slab at its k-points, surface states and underside included, so they aren't the material's own. Where a molecule has no bound empty level, its LUMO is a state of its box. The dipole is the whole cell's, and is positive where its positive end is on top.", "in_order": [{"state": "the surface before the step", "is": "a minimum", "lengths_Å": {"F91–In22": 2.13}, "bonded_neighbours_Å": {"In22": "F41 2.08, F42 2.08, F74 2.09, F86 2.09, F88 2.10, F91 2.13", "F91": "In24 2.12, In22 2.13"}, "bader_charges_e": {"In22": 2.23, "F91": -0.73}, "gap_eV": {"r²SCAN+rVV10": 4.74, "HSE06-D3(BJ)": 6.19}, "band_edges_from_the_vacuum_eV": {"r²SCAN+rVV10": {"highest_filled": -9.61, "lowest_empty": -4.86}, "HSE06-D3(BJ)": {"highest_filled": -10.72, "lowest_empty": -4.54}}, "dipole_e_Å": -0.01}, {"state": "the arriving gas", "is": "a molecule of SOCl₂", "lengths_Å": {"S97–Cl99": 2.09}, "bonded_neighbours_Å": {"S97": "O98 1.44, Cl99 2.09, Cl100 2.09", "Cl99": "S97 2.09"}, "bader_charges_e": {"S97": 1.76, "Cl99": -0.27}, "homo_lumo_gap_eV": {"r²SCAN+rVV10": 4.44, "HSE06-D3(BJ)": 5.38}}, {"state": "the adsorbed complex", "is": "a minimum off the path, the lowest that was found with the gas whole, which may lie at another site", "energy_eV": -0.63, "lengths_Å": {"S97–Cl99": 2.1, "O98–In17": 2.2, "S97–F89": 2.42}, "bonded_neighbours_Å": {"In17": "F68 2.03, F71 2.04, F69 2.06, F70 2.11, F73 2.11, O98 2.20", "F89": "In21 2.00", "S97": "O98 1.47, Cl100 2.04, Cl99 2.10", "O98": "S97 1.47, In17 2.20", "Cl99": "S97 2.10"}, "bader_charges_e": {"In17": 2.23, "F89": -0.73, "S97": 1.78, "O98": -1.3, "Cl99": -0.25, "sum over the atoms from the gas": 0.04}, "gap_eV": {"r²SCAN+rVV10": 3.54, "HSE06-D3(BJ)": 4.52}, "dipole_e_Å": 0.09, "other_bonds_since_the_reactants": "In17–O98 formed, and In17–F89 parted"}, {"state": "the path's start", "is": "a minimum", "energy_eV": -0.46, "lengths_Å": {"Cl99–In22": 3.36, "S97–F91": 2.99, "S97–Cl99": 2.11, "F91–In22": 2.16}}, {"state": "saddle 1", "is": "a saddle", "energy_eV": -0.28, "lengths_Å": {"Cl99–In22": 2.67, "S97–F91": 2.51, "S97–Cl99": 2.25, "F91–In22": 2.79}, "angles_deg": {"S97–Cl99–In22": 98, "F91–In22–Cl99": 64, "Cl99–S97–F91": 74, "In22–F91–S97": 89}, "imaginary_wavenumber_per_cm": 75, "bonded_neighbours_Å": {"In22": "F86 2.05, F41 2.08, F88 2.08, F74 2.09, F42 2.10, Cl99 2.67", "F91": "In24 2.01", "S97": "O98 1.43, Cl100 2.09, Cl99 2.25", "Cl99": "S97 2.25, In22 2.67"}, "bader_charges_e": {"In22": 2.19, "F91": -0.75, "S97": 1.86, "Cl99": -0.3}, "gap_eV": {"r²SCAN+rVV10": 3.55, "HSE06-D3(BJ)": 4.47}, "dipole_e_Å": 0.01}, {"state": "intermediate 1", "is": "a minimum", "energy_eV": -0.42, "lengths_Å": {"Cl99–In22": 2.56, "S97–F91": 2.37, "S97–Cl99": 2.32, "F91–In22": 3.88}}, {"state": "saddle 2", "is": "a saddle", "energy_eV": -0.11, "lengths_Å": {"Cl99–In22": 2.45, "S97–F91": 2.06, "S97–Cl99": 2.63, "F91–In22": 4.07}, "angles_deg": {"S97–Cl99–In22": 96, "F91–In22–Cl99": 58, "Cl99–S97–F91": 95, "In22–F91–S97": 67}, "imaginary_wavenumber_per_cm": 72, "stiff_vibrations_per_cm": [1314], "bonded_neighbours_Å": {"In22": "F41 2.07, F86 2.07, F42 2.07, F88 2.11, F74 2.15, Cl99 2.45", "F91": "S97 2.06, In24 2.09", "S97": "O98 1.42, F91 2.06, Cl100 2.11", "Cl99": "In22 2.45"}, "bader_charges_e": {"In22": 2.15, "F91": -0.66, "S97": 1.96, "Cl99": -0.49}, "gap_eV": {"r²SCAN+rVV10": 2.61, "HSE06-D3(BJ)": 3.45}, "dipole_e_Å": 0.01}, {"state": "the path's end", "is": "a minimum", "energy_eV": -0.63, "lengths_Å": {"Cl99–In22": 2.38, "S97–F91": 1.73, "S97–Cl99": 2.95, "F91–In22": 4.16}, "stiff_vibrations_per_cm": [1329], "bonded_neighbours_Å": {"In22": "F41 2.08, F42 2.08, F86 2.11, F88 2.13, F74 2.15, Cl99 2.38", "F91": "S97 1.73, In24 2.28", "S97": "O98 1.42, F91 1.73, Cl100 2.11", "Cl99": "In22 2.38"}, "bader_charges_e": {"In22": 2.13, "F91": -0.64, "S97": 2.11, "Cl99": -0.58}, "gap_eV": {"r²SCAN+rVV10": 3.08, "HSE06-D3(BJ)": 4.03}, "dipole_e_Å": -0.12}, {"state": "the surface after the step", "is": "a minimum", "lengths_Å": {"Cl99–In22": 2.55}, "bonded_neighbours_Å": {"In22": "F41 2.07, F42 2.08, F86 2.08, F74 2.10, F88 2.10, Cl99 2.55", "Cl99": "In24 2.53, In22 2.55"}, "bader_charges_e": {"In22": 2.16, "Cl99": -0.57}, "gap_eV": {"r²SCAN+rVV10": 3.76, "HSE06-D3(BJ)": 4.81}, "band_edges_from_the_vacuum_eV": {"r²SCAN+rVV10": {"highest_filled": -8.6, "lowest_empty": -4.84}, "HSE06-D3(BJ)": {"highest_filled": -9.32, "lowest_empty": -4.51}}, "dipole_e_Å": -0.01, "other_bonds_since_the_reactants": "In24–Cl99 formed"}, {"state": "the leaving gas", "is": "a molecule of SOClF", "lengths_Å": {"S97–F91": 1.61}, "stiff_vibrations_per_cm": [1303], "bonded_neighbours_Å": {"F91": "S97 1.61", "S97": "O98 1.43, F91 1.61, Cl100 2.09"}, "bader_charges_e": {"F91": -0.67, "S97": 2.22}, "homo_lumo_gap_eV": {"r²SCAN+rVV10": 5.14, "HSE06-D3(BJ)": 6.18}}]}, "structures": {"about": "Positions in Å of the reacting groups and the atoms that hold them, with the vacuum along +z. The minima and saddles are r²SCAN+rVV10's. The slab is periodic in its plane, so two bonded atoms may be printed a cell apart.", "the path's start": "In22 1.98 -0.13 14.96; In24 4.37 -2.53 14.86; F41 0.38 1.06 15.58; F42 1.36 0.58 13.10; F74 3.32 1.33 15.57; F86 3.36 -1.10 13.72; F88 0.45 -1.54 14.97; F91 3.29 -1.30 16.21; S97 3.91 0.64 18.40; O98 4.25 0.36 19.77; Cl99 1.81 0.56 18.24; Cl100 4.16 2.74 18.12", "saddle 1": "In22 1.91 -0.11 15.05; In24 4.47 -2.60 14.89; F41 0.22 1.02 15.49; F42 1.42 0.56 13.13; F74 3.32 1.33 15.59; F86 3.27 -1.16 13.94; F88 0.45 -1.59 14.99; F91 3.93 -1.43 16.44; S97 3.81 0.34 18.22; O98 4.11 -0.42 19.40; Cl99 1.68 -0.16 17.71; Cl100 3.45 2.31 18.81", "saddle 2": "In22 1.76 -0.08 15.03; In24 4.59 -2.66 14.95; F41 0.04 0.97 15.49; F42 1.52 0.63 13.10; F74 3.26 1.35 15.63; F86 3.46 -1.05 14.36; F88 0.39 -1.58 14.49; F91 4.96 -1.84 16.84; S97 4.11 -0.34 17.98; O98 4.15 -1.06 19.21; Cl99 1.64 -0.94 17.32; Cl100 5.06 1.49 18.42", "the path's end": "In22 1.80 -0.08 15.09; In24 4.52 -2.74 14.89; F41 0.05 0.96 15.51; F42 1.54 0.59 13.14; F74 3.21 1.47 15.56; F86 3.53 -1.04 14.40; F88 0.41 -1.57 14.50; F91 4.76 -2.21 17.09; S97 4.80 -0.76 18.04; O98 4.45 -1.18 19.35; Cl99 1.95 -0.93 17.31; Cl100 6.91 -0.72 18.02"}, "notes_on_the_results": {"doubts": ["In the adsorbed complex, from which the barrier counts, the gas is bonded to In17 and not to the reacting site. It binds there by 0.63 eV in r²SCAN+rVV10, so much of that value may be its release, and not the reaction's own barrier."]}, "run_times": ["search for a molecule's low forms with the learned potential OrbMol-v2, 2 runs (4 atoms): 10 to 12 s each on 8 vCPUs (AMD EPYC).", "search for the step's paths with the learned potential PET-MAD and D3(BJ) (100 atoms): 4,111 s on 16 vCPUs (AMD EPYC).", "r²SCAN+rVV10 relaxation, with the learned potential PET-MAD choosing the steps, 11 runs (96 to 100 atoms): 25 to 112 s each on 16 vCPUs (AMD EPYC, AMD EPYC 9755, Intel Xeon 6975P-C).", "r²SCAN+rVV10 single point, with a search for lower electronic states, 16 runs (96 to 100 atoms): 42 to 113 s each on 16 vCPUs (AMD EPYC, AMD EPYC 9755, Intel Xeon, Intel Xeon 6975P-C).", "r²SCAN+rVV10 relaxation of a molecule in the DFT code, with the learned potential PET-MAD choosing the steps, 3 runs (4 atoms): 16 to 22 s each on 8 vCPUs (AMD EPYC, AMD EPYC 9755).", "r²SCAN+rVV10 single point of a molecule in the DFT code, with a search for lower electronic states, 5 runs (4 atoms): 19 to 64 s each on 8 vCPUs (AMD EPYC, AMD EPYC 9755).", "r²SCAN+rVV10 search for saddles and their ends in the DFT code, with the learned potential PET-MAD choosing the steps (100 atoms): 1,672 s on 16 vCPUs (AMD EPYC 9755).", "rev-vdW-DF2 single point of a molecule in the DFT code, with a search for lower electronic states, 4 runs (4 atoms): 14 to 41 s each on 8 vCPUs (AMD EPYC).", "RPBE single point of a molecule in the DFT code, with a search for lower electronic states, 4 runs (4 atoms): 9 to 23 s each on 8 vCPUs (AMD EPYC).", "HSE06-D3(BJ) single point of a molecule in the DFT code, with a search for lower electronic states, 4 runs (4 atoms): 22 to 52 s each on 8 vCPUs (AMD EPYC).", "ωB97M-V single point of a molecule in the DFT code, with a search for lower electronic states, 4 runs (4 atoms): 43 to 164 s each on 8 vCPUs (AMD EPYC).", "rev-vdW-DF2 single point, with a search for lower electronic states, 3 runs (96 atoms): 25 to 31 s each on 16 vCPUs (AMD EPYC).", "RPBE single point, with a search for lower electronic states, 3 runs (96 atoms): 19 to 23 s each on 16 vCPUs (AMD EPYC).", "HSE06-D3(BJ) single point, with a search for lower electronic states, 3 runs (96 atoms): 14 to 15 s each on one H200.", "ωB97M-V single point, with a search for lower electronic states, 2 runs (96 atoms): 20 to 21 s each on one H200.", "rev-vdW-DF2 single points on 5 structures in the DFT code, with a search for lower electronic states (100 atoms): 213 s on 16 vCPUs (AMD EPYC).", "RPBE single points on 5 structures in the DFT code, with a search for lower electronic states (100 atoms): 97 s on 16 vCPUs (AMD EPYC).", "HSE06-D3(BJ) single points on 5 structures in the DFT code, with a search for lower electronic states (100 atoms): 70 s on one H100.", "ωB97M-V single points on 5 structures in the DFT code, with a search for lower electronic states (100 atoms): 134 s on one H100.", "r²SCAN+rVV10 force constants by finite differences in the DFT code, 6 runs (96 to 100 atoms): 266 to 932 s each on 16 vCPUs (AMD EPYC, Intel Xeon, Intel Xeon 6975P-C).", "r²SCAN+rVV10 force constants by finite differences in the DFT code, 2 runs (4 atoms): 74 to 127 s each on 8 vCPUs (AMD EPYC).", "search for bound states with the learned potential PET-MAD and D3(BJ) (100 atoms): 423 s on 16 vCPUs (AMD EPYC).", "search for low forms with the learned potential PET-MAD and D3(BJ) (96 atoms): 831 s on 16 vCPUs (AMD EPYC).", "ωB97M-V single point, with a search for lower electronic states (96 atoms): 24 s on one H100.", "r²SCAN+rVV10 relaxation of a molecule in the DFT code, with the learned potential OrbMol-v2 choosing the steps, 2 runs (4 atoms): 31 to 32 s each on 16 vCPUs (AMD EPYC)."]}